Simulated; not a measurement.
{"material": "amorphous Si₂N₂O", "defect": "Fe in place of Si", "method": "These results are calculated by density functional theory, in the hybrid HSE06 unless a key names another functional. The film is modelled by 6 periodic cells, with no surface, which were chosen from 32 for a low energy, a wide gap and few dangling bonds. First the learned potential PET-MAD-S 1.6 quenched 1 from the melt at about 60 K/ps, with springs to keep hot anions from pairing; learned NEP potentials quenched 5 from the melt at about 4 K/ps and a chosen density, with springs against gas molecules, and the learned PET-MAD-S 1.6 annealed those. r²SCAN then aged each by keeping whichever of over 100 local disturbances lowered it, and r²SCAN+rVV10 relaxed it to zero stress. Plain r²SCAN then relaxed its atoms once more. Each site is a random Si atom of a cell. The film only relaxes about the defect, and isn't melted or annealed with it, so an impurity that was there during growth may be bonded otherwise. Our plane-wave PAW DFT code relaxed each charge at fixed volume and spin, first in r²SCAN (500 eV) from distorted starts and from the neighbouring charges' structures, and then in HSE06 (450 eV) from the best of those, at the k-point (¼, ¼, ¼), with Γ too for the band edges. Spin–orbit coupling and zero-point motion are left out. Charged cells have Kumagai and Oba's correction, and vertical levels that of Gake et al., both in our own code, with the film's dielectric constants from perturbation theory in r²SCAN, at Γ in one to three of its cells.", "known_error": "In our tests, mostly on vacancies, H and main-group guests in oxides and nitrides, a site's thermodynamic level in HSE06 moved by 0.05 eV in VASP at the same structures (root mean square), by 0.2 in a cell four times as large, and by 0.2 with 60% more starts, which moved a mean of six sites by 0.1. Most hardly moved, and a few by 1 eV or more. Those starts moved HSE06's vertical levels by 0.4 eV, and formation energies in both HSE06 and r²SCAN by 0.2, apart from two sites in Si₃N₄. Where we compared them, HSE06's gaps of such cells lay from about 1.5 eV under measured ones (SiO₂ and AlN) to about 1 over (Nb₂O₅), so whether a level near an edge is in a real film's gap isn't settled.", "check_against_measurements": "We found no measured level of an identified defect in an amorphous nitride. In HSE06, eleven vertical levels in amorphous oxides were 0.9 eV from measured absorption, photoemission and detrapping energies (root mean square), which misses our bar of 0.6, though an absorption also has the attraction that these leave out. The error in a change was 1.2 eV, against 2.1 for predicting none. HSE06's thermodynamic levels in two silicate glasses failed against redox potentials in melts: under 80% of pairs were in order, and changes were worse than predicting none. A melt compensates each charge and these cells don't, and the errors follow the defect's charge, by about 1 eV for each unit.", "definitions": "A level is the Fermi level at which two relaxed charges are equal in energy, whatever barrier lies between them. A vertical level keeps the atoms of its first charge, and has no attraction between electron and hole. Each method's edges are its own highest filled and lowest empty levels of the same cell with nothing added. They can be tail states, and they and the film's own traps can lie on the miscoordinated atoms that a fast quench leaves. U is the level at which a charge gains an electron less that at which it loses one. It is given only at sites where every carrier is on or beside the defect, and the spin on the Fe changes in both steps with no bond between anions made or broken, so its mean needn't be the difference of the mean levels. A carrier counts as spread if under about half of it lies in a sphere of 15 atoms' volume. So small a cell can't hold a shallow, hydrogen-like state. A state with no unpaired electron is spin-restricted. Each method has its own state of each charge, which is the lowest that it found, except that one with a spread carrier has to be 0.7 eV lower to count, and one with a carrier trapped elsewhere 0.5 eV. Charges that weren't tried can be lower, as the film itself can trap further carriers. A bond is any contact within 0.45 Å of the covalent radii's sum that no third atom bridges at over 80°. Formation energies have the Fermi level at the method's own valence edge, and exchange atoms with bcc Fe and Si. They leave out what the glass itself gained, where undoing the defect shows a gain. If the Fe held all the change, its formal valence would be the charge plus 4. An atom's spin or share is that in its Voronoi cell.", "charges_tried": ["+1", "0", "−1", "−2"], "charges_left_out_as_too_large_for_the_cell": ["−3"], "site": "1 of 6", "place_angstrom": [10.61, 1.26, 3.86], "bonds_of_the_Si_that_was_there_in_r2scan": "O at 1.67, N at 1.76, N at 1.76, N at 1.76 Å", "the_host_cells_atoms_by_number_of_bonds_in_r2scan": {"N": {"3": 44}, "O": {"2": 22}, "Si": {"4": 44}}, "structure_before_relaxing_made_from_the_r2scan_host": {"lattice_angstrom": [[11.022, -0.137, 0.061], [-0.137, 10.921, 0.035], [0.061, 0.035, 10.791]], "positions_angstrom": {"N1": [3.45, 0.89, 3.95], "N2": [7.99, 3.3, 9.17], "N3": [1.53, 9.65, 4.34], "N4": [6.12, 5.06, 7.89], "N5": [3.49, 0.44, 9.02], "N6": [10.26, 2.83, 3.14], "N7": [5.55, 7.4, 6.23], "N8": [6.37, 1.04, 4.39], "N9": [5.03, 4.61, 10.49], "N10": [3.64, 9.05, 10.58], "N11": [4.93, 0.68, 6.58], "N12": [4.88, 2.7, 8.5], "N13": [4.54, 2.79, 2.05], "N14": [6.62, 2.12, 0.44], "N15": [1.38, 8.79, 1.58], "N16": [0.16, 9.2, 6.72], "N17": [6.08, 4.74, 2.17], "N18": [4.64, 6.94, 9.14], "N19": [0.5, 1.02, 10.42], "N20": [4.67, 9.4, 4.94], "N21": [1.73, 7.89, 9.53], "N22": [10.86, 1.03, 7.78], "N23": [0.22, 6.28, 5.93], "N24": [6.95, 2.76, 6.6], "N25": [2.53, 2.38, 7.16], "N26": [7.3, 9.43, 4.46], "N27": [10.36, 9.59, 9.31], "N28": [8.84, 5.11, 7.34], "N29": [10.56, 7.89, 3.03], "N30": [3.05, 0.75, 0.91], "N31": [2.53, 7.8, 6.18], "N32": [8.3, 6.75, 2.13], "N33": [10.37, 7.36, 0.24], "N34": [9.1, 0.98, 10.05], "N35": [9.21, 7.87, 5.26], "N36": [0.75, 1.43, 5.12], "N37": [8.6, 5.72, 10.04], "N38": [2.05, 6.96, 3.7], "N39": [0.64, 3.85, 7.04], "N40": [9.26, 0.19, 4.24], "N41": [9.79, 4.44, 0.94], "N42": [3.1, 6.57, 0.95], "N43": [4.09, 9.12, 7.78], "N44": [10.11, 7.2, 8.21], "O45": [8.88, 10.09, 6.84], "O46": [9.87, 9.85, 1.2], "O47": [10.54, 3.34, 9.5], "O48": [2.37, 10.61, 6.56], "O49": [6.84, 0.93, 8.58], "O50": [6.06, 7.17, 3.55], "O51": [3.49, 4.93, 3.18], "O52": [5.25, 3.57, 4.64], "O53": [3.29, 4.76, 8.22], "O54": [2.64, 5.07, 5.75], "O55": [0.96, 5.16, 2.22], "O56": [7.74, 3.3, 3.99], "O57": [2.48, 2.73, 9.91], "O58": [1.22, 2.88, 1.32], "O59": [0.76, 0.7, 2.84], "O60": [7.61, 0.08, 2.02], "O61": [5.17, 0.2, 2.26], "O62": [9.73, 3.52, 5.61], "O63": [5.55, 10.76, 10.72], "O64": [5.86, 6.99, 0.84], "O65": [9.43, 5.41, 3.97], "O66": [7.38, 7.38, 8.23], "Si67": [5.92, 6.76, 7.84], "Si68": [9.25, 3.81, 4.11], "Si69": [10.39, 4.69, 6.56], "Si70": [5.65, 3.52, 0.91], "Si71": [5.9, 1.73, 7.52], "Si72": [6.59, 2.67, 4.93], "Si73": [6.59, 6.4, 2.18], "Si74": [6.31, 0.56, 1.16], "Si75": [4.82, 4.06, 3.15], "Si76": [1.79, 0.45, 4.12], "Si77": [10.37, 7.54, 6.53], "Si78": [-0.01, 8.1, 9.4], "Si79": [3.89, 10.71, 10.58], "Si80": [7.62, 0.06, 3.66], "Si81": [3.29, 2.1, 8.67], "Si82": [8.79, 9.6, 5.28], "Si83": [3.92, 1.23, 2.32], "Si84": [9.26, 6.14, 0.75], "Si85": [4.81, 4.37, 8.78], "Si86": [4.87, 0.24, 4.88], "Si87": [9.22, 4.12, 10.12], "Si88": [6.03, 8.3, 4.73], "Si89": [10.08, 10.69, 10.61], "Si90": [1.87, 6.44, 5.35], "Si91": [4.15, 8.36, 6.25], "Si92": [1.65, 9.28, 5.99], "Si93": [9.28, 7.0, 3.66], "Si94": [0.86, 2.12, 6.69], "Si95": [7.5, 4.04, 7.65], "Si96": [2.34, 4.12, 7.06], "Si97": [3.67, 10.72, 7.55], "Si98": [4.69, 6.29, 10.82], "Si99": [10.53, 1.73, 9.34], "Si100": [10.69, 8.48, 1.47], "Si101": [2.33, 8.04, 0.41], "Si102": [8.66, 6.42, 8.5], "Si103": [7.6, 1.76, 9.76], "Si104": [0.05, 3.86, 1.82], "Si105": [10.28, 10.24, 7.7], "Si106": [1.23, 8.39, 3.25], "Si107": [1.76, 1.75, 0.3], "Si108": [2.42, 5.86, 2.42], "Si109": [3.47, 8.23, 9.07], "Fe110": [10.61, 1.26, 3.86]}}, "gap_in_hse06_ev": 5.14, "gap_in_r2scan_ev": 4.16, "levels": [{"charges": "+1/0", "above_valence_edge_in_hse06_ev": 0.07, "below_conduction_edge_in_hse06_ev": 5.07, "above_valence_edge_in_r2scan_ev": -0.44}, {"charges": "0/−1", "above_valence_edge_in_hse06_ev": 0.79, "below_conduction_edge_in_hse06_ev": 4.35, "above_valence_edge_in_r2scan_ev": 0.68}, {"charges": "−1/−2", "above_valence_edge_in_hse06_ev": 3.45, "below_conduction_edge_in_hse06_ev": 1.69, "above_valence_edge_in_r2scan_ev": 3.07}], "vertical_levels": [{"from_charge": "+1", "to_charge": "0", "above_valence_edge_in_hse06_ev": 0.82, "below_conduction_edge_in_hse06_ev": 4.31}, {"from_charge": "0", "to_charge": "−1", "above_valence_edge_in_hse06_ev": 1.53, "below_conduction_edge_in_hse06_ev": 3.61}, {"from_charge": "−1", "to_charge": "0", "above_valence_edge_in_hse06_ev": 0.22, "below_conduction_edge_in_hse06_ev": 4.91}, {"from_charge": "−1", "to_charge": "−2", "above_valence_edge_in_hse06_ev": 4.64, "below_conduction_edge_in_hse06_ev": 0.49}, {"from_charge": "−2", "to_charge": "−1", "above_valence_edge_in_hse06_ev": 1.85, "below_conduction_edge_in_hse06_ev": 3.28}], "u_by_charge_in_hse06_ev": {"0": 0.72, "−1": 2.66}, "states_in_hse06": [{"charge": "+1", "unpaired_electrons": 3, "carriers": "on or beside the defect", "lowest_of_the_charges_tried_at_fermi_levels": "below 0.07 eV", "formation_energy_in_r2scan_ev": 4.89, "correction_included_in_hse06_ev": 0.32, "bonds_of_the_added_Fe": "O at 1.82, N at 1.89, N at 1.94, N at 1.96 Å", "atoms_with_most_spin": [{"atom": "Fe110", "spin": 3.92}, {"atom": "N40", "spin": -0.58, "from_the_added_atom_angstrom": 1.9, "bonds": "Si at 1.79, Si at 1.83, Fe at 1.94 Å"}, {"atom": "N6", "spin": -0.47, "from_the_added_atom_angstrom": 2.0, "bonds": "Si at 1.72, Si at 1.74, Fe at 1.96 Å"}, {"atom": "O59", "spin": 0.25, "from_the_added_atom_angstrom": 1.8, "bonds": "Si at 1.64, Fe at 1.82 Å"}], "other_minima": [{"uncorrected_energy_over_this_in_hse06_ev": -0.18, "unpaired_electrons": 3, "carriers": "some trapped elsewhere in the film"}, {"uncorrected_energy_over_this_in_hse06_ev": -0.18, "unpaired_electrons": 5, "carriers": "some trapped elsewhere in the film"}, {"uncorrected_energy_over_this_in_hse06_ev": 0.14, "unpaired_electrons": 3}, {"uncorrected_energy_over_this_in_hse06_ev": 0.16, "unpaired_electrons": 5}, {"uncorrected_energy_over_this_in_hse06_ev": 0.41, "unpaired_electrons": 1, "carriers": "some trapped elsewhere in the film"}, {"uncorrected_energy_over_this_in_hse06_ev": 0.59, "unpaired_electrons": 1}], "unpaired_electrons_tried_in_either_method": [1, 3, 5], "starts": {"HSE06": 9, "r²SCAN": 17}, "largest_force_ev_per_angstrom": 0.021, "relaxed_positions_of_atoms_that_moved_over_0.15_angstrom": {"N6": [10.26, 3.06, 3.03], "N40": [9.17, 0.03, 4.28], "O55": [1.02, 5.27, 2.12], "O59": [0.92, 0.73, 2.76], "O65": [9.24, 5.48, 4.05], "Si80": [7.48, -0.03, 3.68], "Si82": [8.67, 9.49, 5.37], "Si104": [0.14, 4.0, 1.7]}}, {"charge": "0", "unpaired_electrons": 4, "carriers": "on or beside the defect", "lowest_of_the_charges_tried_at_fermi_levels": "above 0.07 eV and below 0.79 eV", "formation_energy_in_r2scan_ev": 4.46, "bonds_of_the_added_Fe": "O at 1.83, N at 1.87, N at 1.89, N at 1.90 Å", "atoms_with_most_spin": [{"atom": "Fe110", "spin": 3.71}, {"atom": "O59", "spin": 0.15, "from_the_added_atom_angstrom": 1.8, "bonds": "Si at 1.63, Fe at 1.83 Å"}, {"atom": "N6", "spin": 0.12, "from_the_added_atom_angstrom": 1.9, "bonds": "Si at 1.68, Si at 1.71, Fe at 1.90 Å"}], "other_minima": [{"uncorrected_energy_over_this_in_hse06_ev": 0.13, "unpaired_electrons": 6, "carriers": "some trapped elsewhere in the film"}, {"uncorrected_energy_over_this_in_hse06_ev": 0.58, "unpaired_electrons": 2}], "unpaired_electrons_tried_in_either_method": [0, 2, 4, 6], "starts": {"HSE06": 3, "r²SCAN": 18}, "largest_force_ev_per_angstrom": 0.012, "relaxed_positions_of_atoms_that_moved_over_0.15_angstrom": {"N6": [10.29, 3.0, 3.07], "N40": [9.22, 0.06, 4.32], "O59": [0.96, 0.78, 2.79]}}, {"charge": "−1", "unpaired_electrons": 5, "carriers": "on or beside the defect", "lowest_of_the_charges_tried_at_fermi_levels": "above 0.79 eV and below 3.45 eV", "formation_energy_in_r2scan_ev": 5.14, "correction_included_in_hse06_ev": 0.2, "bonds_of_the_added_Fe": "O at 1.90, N at 1.93, N at 1.93, N at 1.96 Å", "atoms_with_most_spin": [{"atom": "Fe110", "spin": 4.17}, {"atom": "O59", "spin": 0.21, "from_the_added_atom_angstrom": 1.9, "bonds": "Si at 1.62, Fe at 1.90 Å"}, {"atom": "N36", "spin": 0.19, "from_the_added_atom_angstrom": 2.0, "bonds": "Si at 1.67, Si at 1.70, Fe at 1.96 Å"}, {"atom": "N6", "spin": 0.14, "from_the_added_atom_angstrom": 1.9, "bonds": "Si at 1.66, Si at 1.68, Fe at 1.93 Å"}], "unpaired_electrons_tried_in_either_method": [1, 3, 5], "starts": {"HSE06": 1, "r²SCAN": 16}, "largest_force_ev_per_angstrom": 0.006, "relaxed_positions_of_atoms_that_moved_over_0.15_angstrom": {"N6": [10.27, 3.06, 3.05], "N40": [9.17, 0.03, 4.29], "O55": [0.99, 5.27, 2.12], "O59": [0.99, 0.73, 2.72], "O65": [9.27, 5.48, 4.06]}}, {"charge": "−2", "unpaired_electrons": 4, "carriers": "on or beside the defect", "lowest_of_the_charges_tried_at_fermi_levels": "above 3.45 eV", "formation_energy_in_r2scan_ev": 8.21, "correction_included_in_hse06_ev": 0.85, "bonds_of_the_added_Fe": "N at 1.91, N at 1.95, N at 1.97 Å", "atoms_with_most_spin": [{"atom": "Fe110", "spin": 3.66}, {"atom": "N36", "spin": 0.1, "from_the_added_atom_angstrom": 2.0, "bonds": "Si at 1.66, Si at 1.67, Fe at 1.95 Å"}], "other_minima": [{"uncorrected_energy_over_this_in_hse06_ev": 0.17, "unpaired_electrons": 4}], "unpaired_electrons_tried_in_either_method": [0, 2, 4], "starts": {"HSE06": 2, "r²SCAN": 15}, "largest_force_ev_per_angstrom": 0.024, "relaxed_positions_of_atoms_that_moved_over_0.15_angstrom": {"N1": [3.66, 0.93, 4.2], "N6": [10.34, 3.05, 3.01], "N7": [5.45, 7.27, 6.22], "N11": [5.07, 0.57, 6.64], "N26": [7.21, 9.26, 4.52], "N30": [3.17, 0.88, 0.7], "N40": [9.2, -0.11, 4.23], "N41": [9.83, 4.57, 0.83], "O55": [1.02, 5.28, 2.13], "O57": [2.45, 2.75, 9.75], "O58": [1.23, 3.07, 1.06], "O59": [1.89, 1.13, 2.67], "O60": [7.46, -0.07, 2.04], "O61": [4.98, 0.19, 2.27], "Si74": [6.17, 0.51, 1.23], "Si76": [1.99, 0.61, 4.21], "Si80": [7.6, -0.12, 3.68], "Si83": [3.63, 1.22, 2.39], "Si88": [5.95, 8.18, 4.74], "Si104": [0.1, 3.99, 1.72], "Fe110": [10.44, 1.31, 3.91]}}]}